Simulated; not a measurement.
{"formula": "Ca2HfS4", "space_group": "Pbam", "property": "electric field gradients and quadrupole couplings", "method": {"name": "r²SCAN", "program": "dft", "known_error": "In our tests on 74 crystals, 83 quadrupole couplings of various elements lay typically 10% from the measured ones, and within 25% four times in five, though small ones can be far off."}, "notes": ["The gradients are for atoms at rest. Vzz is the tensor's principal value of largest size. A coupling is the size of eQVzz/h, for the isotope's tabulated quadrupole moment Q (Stone, IAEA, INDC(NDS)-0833, 2021). A site's number counts its element's sites in the structure's order.", "Spin–orbit coupling is left out, which can move the gradients at and beside Hf. In our tests it moved some heavy elements' by next to nothing, and Bi's in Bi₂Se₃ by over half.", "The remaining notes are on the crystal's structure and ground state.", "The gap in r²SCAN is typically 20 to 30% too narrow, by our tests."], "caution": "The crystal's structure or ground state is in some doubt; see the notes after the results.", "structure": {"cell": {"a": 6.993, "b": 11.729, "c": 3.864}, "sites": [["Ca", "4g", 0.0939, 0.3171, 0], ["Hf", "2b", 0, 0, 0.5], ["S", "4g", 0.2357, 0.0458, 0], ["S", "4h", 0.1208, 0.7979, 0.5]], "relaxed_in": "r²SCAN", "starting_structure": "a calculated one from the Alexandria database"}, "values": {"sites": {"Ca": {"Vzz_1e21_V_per_m2": 2.22, "asymmetry": 0.74, "isotope": "43Ca", "quadrupole_coupling_size_MHz": 2.19, "highest_NQR_line_MHz": 0.443}, "Hf": {"Vzz_1e21_V_per_m2": -16.1, "asymmetry": 0.36, "isotope": "177Hf", "quadrupole_coupling_size_MHz": 1308, "highest_NQR_line_MHz": 276}, "S1": {"Vzz_1e21_V_per_m2": -2.07, "asymmetry": 0.68, "Vzz_axis": "at 83° to its shortest bond (to Hf)", "isotope": "33S", "quadrupole_coupling_size_MHz": 3.48, "highest_NQR_line_MHz": 1.87}, "S2": {"Vzz_1e21_V_per_m2": 0.96, "asymmetry": 0.18, "Vzz_axis": "at 58° to its shortest bond (to Hf)", "isotope": "33S", "quadrupole_coupling_size_MHz": 1.61, "highest_NQR_line_MHz": 0.81}}}, "ground_state": {"method": "r²SCAN", "program": "dft", "energy_above_hull_meV_per_atom": 24, "magnetic_order": "none"}, "notes_on_the_results": {"notes": ["By Löwdin's projections, S1's p orbital along the axis of Vzz holds 1.64 electrons, and the two across it 1.59 each on average; S2's p orbital along the axis of Vzz holds 1.62 electrons, and the two across it 1.63 each on average. These counts move charge from anions to cations, so they compare only between sites with like neighbours, and to about 0.03 electron. In our tests an imbalance of under 0.2 electron followed the gradient poorly.", "The remaining notes are on the crystal's structure and ground state.", "Another structure of this formula, one built by analogy with a form of Sc₂HfS₄, in space group Cmmm, lies 20 meV per atom below the crystal."]}, "run_times": {"this_property": ["r²SCAN single point with electric field gradients (14 atoms, 120 k-points): 22 s on 4 vCPUs (AMD EPYC).", "r²SCAN single point (14 atoms, 120 k-points): 27 s on 4 vCPUs (AMD EPYC).", "Together these used 3.3 vCPU-minutes."]}}